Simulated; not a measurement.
{"formula": "BAs", "space_group": "F-43m", "property": "a dopant's or impurity's charge states, levels and formation energy", "of": {"defect": "Bi on As's site"}, "series": ["Guests on As's site in BAs (F-43m)", "Bi on As's site in different crystals"], "results": {"r²SCAN": {"method": {"name": "r²SCAN supercell at one k-point, searched from several starting structures in PBEsol, corrected for its size, and set against HSE06's band edges, with the energies of the states that are stable or nearly so from a larger supercell of 128 atoms at four k-points", "program": "VASP 6.6.1 for the supercells and the alignment of the band edges, and our DFT code for the host's permittivities, gap in HSE06 and competing phases, with our own scripts for the search, the relaxations and the size correction", "known_error": "As it's run here, against 16 measured levels of s and p elements on a site (12 in Si or Ge), this method was 0.09 eV off on average, or 7% of the gap (34% at worst), where guessing mid-gap is 31% off. That passed our mark. It gave no value for 2 more. The tests of the method as it's run here weren't blind: the calculation, and our rules for which values count, were refined after results on those cases had been seen, though nothing was fitted to them. Formation energies were checked only for 8 interstitial 3d metals in Si, and were 0.43 eV (16%) from measured ones on average, and mostly too low.", "formation_energies": "They are VASP's, all lowered by 0.14 eV, which is our DFT code's difference from it on single points at a charge of 0, each with its own elements. That is because VASP's PAW files here are lighter."}, "values": {"host_band_gap_in_HSE06_eV": 1.83, "stable_charges": [0], "transition_levels": [], "formation_energy_with_fermi_level_at_valence_band_top_eV": {"0": 2.68}, "formation_energy_with_fermi_level_in_mid_gap_eV": 2.68, "growth_for_these_energies": {"favours_the_defect": "most", "chemical_potentials_from_elements_at_0_K_eV": {"Bi": -0.05, "As": 0.0}, "in_equilibrium_with": ["the phases into which the crystal would decompose, in its place", "elemental As", "solid BiAs (structure by analogy)"]}}, "bader_charges": {"method": "Bader's partition of r²SCAN's density in our DFT code, on VASP's structures and spins, in units of e. They are usually much smaller than formal charges.", "by_the_cell's_charge": {"0": {"guest": 0.36, "atom_that_it_replaces": -0.21, "nearest_neighbours": [{"element": "B", "count": 4, "mean_charge": 0.07, "in_the_perfect_crystal": 0.21}]}}}, "second_code": {"method": "Our DFT code repeated the stable states in r²SCAN as single points on VASP's structures and spins, with its own PAW files and its own energies of the elements. It then searched each for a lower electronic state, with the spin free and the atoms held. The structures, the band edges, any change in a larger supercell and any hydrogen-like estimate are taken from the first calculation, so those aren't checked.", "formation_energy_from_the_elements_in_mid_gap": {"VASP_eV": 2.77, "dft_eV": 2.63, "difference_as_percent": -5.1}, "search_by_charge": {"0": "It found no state more than 0.05 eV lower."}}}, "HSE06": {"method": {"name": "HSE06 supercell at one k-point, with the atoms relaxed from where r²SCAN left them after a search in PBEsol, and corrected for its size, with r²SCAN's changes of energy in a larger supercell of 128 atoms at four k-points", "program": "Our DFT code, after the semilocal runs in VASP 6.6.1, with our own scripts for the search, the relaxations and the size correction", "known_error": "As it's run here, against 18 measured levels of s and p elements on a site (13 in Si or Ge), this method was 0.08 eV off on average, or 9% of the gap (36% at worst), and mostly too high, where guessing mid-gap is 32% off. That passed our mark. The tests of the method as it's run here weren't blind: the calculation, and our rules for which values count, were refined after results on those cases had been seen, though nothing was fitted to them."}, "values": {"host_band_gap_eV": 1.83, "stable_charges": [0], "transition_levels": []}}, "DD-RSH-CAM": {"method": {"name": "DD-RSH-CAM supercell at one k-point, with the atoms relaxed from where r²SCAN left them after a search in PBEsol, and corrected for its size, with r²SCAN's changes of energy in a larger supercell of 128 atoms at four k-points", "program": "Our DFT code, after the semilocal runs in VASP 6.6.1, with our own scripts for the search, the relaxations and the size correction", "known_error": "As it's run here, against 16 measured levels of s and p elements on a site (13 in Si or Ge), this method was 0.10 eV off on average, or 10% of the gap (42% at worst), and mostly too high, where guessing mid-gap is 31% off. That passed our mark. It gave no value for 2 more. The tests of the method as it's run here weren't blind: the calculation, and our rules for which values count, were refined after results on those cases had been seen, though nothing was fitted to them."}, "values": {"host_band_gap_eV": 1.79, "stable_charges": [0], "transition_levels": []}}}, "agreement": "The functionals r²SCAN, HSE06 and DD-RSH-CAM agree that this defect stays neutral, with no donor or acceptor level. These results aren't independent: the hybrids start from r²SCAN's structures and spins, or from each other's, and try no other charge, and r²SCAN takes HSE06's band edges.", "formation_energy_from_the_elements_in_mid_gap": {"about": "The guest comes from its element at 0 K, and any atom that it replaces returns to its own, so no compound limits their chemical potentials. The Fermi level is in the middle of HSE06's gap, and each method has its own lowest charge there. The elements have r²SCAN's structures and magnetic orders in each method, but for weak moments and moves worth under 0.05 eV, and any change that r²SCAN found in a larger supercell is added in each. Unless it's noted otherwise, the r²SCAN and rev-vdW-DF2 values are VASP's, shifted by our DFT code's difference from it on single points in r²SCAN. The HSE06 value comes from the same code and supercells as its levels, with no dispersion forces. The rev-vdW-DF2 value comes from single points in VASP on r²SCAN's structures and spins, at each charge within 0.5 eV of the lowest in r²SCAN. HSE06's and rev-vdW-DF2's formation energies haven't been checked against measurements.", "r²SCAN": {"program": "VASP, shifted towards our DFT code", "charge": 0, "energy_eV": 2.63}, "HSE06": {"program": "our DFT code", "charge": 0, "energy_eV": 2.53, "by_charge_with_fermi_level_at_valence_band_top_eV": {"0": 2.53}}, "rev-vdW-DF2": {"program": "VASP, shifted towards our DFT code", "charge": 0, "energy_eV": 2.6}, "agreement": {"on_the_sign": "they agree", "spread_eV": 0.1, "spread_as_percent_of_the_mean_size": 4}}, "explaining_quantities": {"about": "These are for the first supercell, and the charges that came out stable, except those whose energy is only an estimate. Each functional relaxes from the last one's structure, and stops once it's predicted to gain under 8 meV more (16 in r²SCAN, after its first step), so distances may be a few hundredths of an Å off its own minimum, or still the last one's. One k-point can split bonds that should be equal, by as much as 6% for a soft centre in a narrow gap, and so a splitting of that size doesn't show a real distortion. A guest's move off its site may be false too. Orbitals are Kohn–Sham ones at the supercell's one k-point, which misses the band edges, and count from that functional's own valence-band top with no correction for the cell's charge, so they aren't transition levels. The nearest atoms needn't all be bonded.", "host_band_edges_on_r²SCAN's_structure_with_the_mean_potentials_aligned": {"r²SCAN": {"valence_band_top_eV": 0.0, "conduction_band_bottom_eV": 1.37}, "HSE06": {"valence_band_top_eV": -0.3, "conduction_band_bottom_eV": 1.52}}, "host_static_permittivity_in_r²SCAN_principal_values": [9.4, 9.4, 9.4], "r²SCAN": {"moments_and_shares": "within VASP's atomic spheres", "nearest_atoms_of_the_replaced_atom_Å": {"B": [2.07, 2.07, 2.08, 2.08]}, "by_charge": {"0": {"no_atom_moved_in_this_functional": true, "nearest_atoms_Å": {"B": [2.25, 2.25, 2.26, 2.26]}, "guest_off_its_site_Å": 0.02, "largest_move_of_a_host_atom_Å": 0.19, "the_cell's_moment_μB": 0, "highest_filled_orbital": {"eV": -0.21, "percent_on_the_guest": 8}, "lowest_empty_orbital": {"eV": 1.91, "percent_on_the_guest": 3}}}}, "HSE06": {"moments_and_shares": "Hirshfeld's and Voronoi's, in our DFT code", "nearest_atoms_of_the_replaced_atom_Å": {"B": [2.07, 2.07, 2.08, 2.08]}, "by_charge": {"0": {"nearest_atoms_Å": {"B": [2.23, 2.23, 2.24, 2.24]}, "guest_off_its_site_Å": 0.01, "largest_move_of_a_host_atom_Å": 0.17, "the_cell's_moment_μB": 0, "highest_filled_orbital": {"eV": -0.32, "percent_on_the_guest": 4}, "lowest_empty_orbital": {"eV": 2.38, "percent_on_the_guest": 1}}}}, "DD-RSH-CAM": {"moments_and_shares": "Hirshfeld's and Voronoi's, in our DFT code", "nearest_atoms_of_the_replaced_atom_Å": {"B": [2.07, 2.07, 2.08, 2.08]}, "by_charge": {"0": {"nearest_atoms_Å": {"B": [2.23, 2.23, 2.24, 2.24]}, "guest_off_its_site_Å": 0.01, "largest_move_of_a_host_atom_Å": 0.18, "the_cell's_moment_μB": 0, "highest_filled_orbital": {"eV": -0.3, "percent_on_the_guest": 4}, "lowest_empty_orbital": {"eV": 2.33, "percent_on_the_guest": 1}}}}}, "structure": {"host": {"relaxed_in": "r²SCAN", "relaxed_by": "our DFT code", "cell": {"a": 4.784}, "sites": [["B", "4a", 0, 0, 0], ["As", "4c", 0.25, 0.25, 0.25]], "starting_structure": "a measured one from the Crystallography Open Database"}, "defect_in_r²SCAN": {"supercell_vectors_Å": [[-7.177, 0.0, 7.177], [0.0, 7.177, 7.177], [-7.177, 7.177, 0.0]], "the_16_nearest_atoms_from_the_guest_by_charge_Å": {"0": [["B", -1.29, -1.29, -1.31], ["B", 1.29, 1.29, -1.31], ["B", -1.31, 1.31, 1.29], ["B", 1.31, -1.31, 1.29], ["As", 0.01, -2.41, 2.4], ["As", -2.42, 0.01, 2.4], ["As", -0.01, 2.42, 2.4], ["As", 2.42, -0.01, 2.4], ["As", -2.41, 2.41, -0.01], ["As", 2.41, -2.41, -0.01], ["As", -2.41, -2.41, -0.02], ["As", 2.41, 2.41, -0.02], ["As", -2.41, 0.0, -2.43], ["As", 2.41, 0.01, -2.43], ["As", 0.0, 2.41, -2.42], ["As", 0.0, -2.41, -2.43]]}}}, "notes": {"on all the methods": ["Charges from +2 to −2 were calculated, in a supercell of 54 atoms whose images lie 10.1 Å apart. There, at one mean-value k-point, away from Γ, VASP relaxed 20 defect structures with PBEsol, and then, with r²SCAN, the best at each charge that the defect held. A relaxation stops, often at its first step in the second functional, once it is predicted to gain under 4 meV more in the first or 8 meV in the second (16 after its first step), and that gain is counted. One that runs out of steps may have up to 50 meV left. The size correction (after Kumagai and Oba) uses a static permittivity of 9.4. Of the structures in PBEsol, 4 began from random distortions, at a charge of 0. Where PBEsol left other forms near the best there, the lowest few were relaxed in r²SCAN too. That stage found no clearly lower state that is counted.", "Spin–orbit coupling is left out, and could move a level in the 6p shell of Bi by half an eV or more, though hardly one in its 6s shell.", "An electron that might trap itself beside it wasn't sought.", "Only the nearest neighbours are listed, so longer bonds may be left out.", "Every value leaves out spin–orbit coupling, which in r²SCAN narrows the host's gap by 0.07 eV (5%).", "The host was relaxed with its symmetry kept. On a coarser k-mesh that both codes took, VASP's gap with the supercell's PAW files differs from our DFT code's in HSE06 by +0.004 eV (+0.2%), and in DD-RSH-CAM by +0.047 eV (+2.6%). The conduction-band bottom is set by our DFT code's gap, so depths below it from VASP's cells would change by as much against VASP's own.", "DD-RSH-CAM's share of exact exchange comes from the electronic permittivity in r²SCAN, and wasn't made self-consistent. Fitted to the screening in the random-phase approximation on r²SCAN's bands, its inverse range is 1.37 Å⁻¹.", "The search can still miss a lower structure. In 91 settled defects of a random sample, twelve further random starting structures at each charge that they held lowered the least energy at some Fermi level by over 0.1 eV in 11, in r²SCAN's first supercell. The median of those falls was 0.4 eV (17% of the gap), and the largest 1.9 eV. Counting unstable charges too, 27 of 424 states fell by over 0.1 eV. This record's values include no such further random structures.", "To scale any error here, 0.1 eV is 5.5% of this crystal's gap in HSE06. The tests and other runs of ours that the methods' notes cite mostly used earlier builds of the programs."], "on r²SCAN": ["Aligned by the mean electrostatic potential, HSE06's valence-band top lies 0.30 eV below r²SCAN's, and its conduction-band bottom 0.15 eV above r²SCAN's, whose gap is 1.37 eV with the supercell's settings. Unless it is said below, a deep level stays put while those edges move, so its depth changes by that edge's shift.", "With r²SCAN, VASP also relaxed the states that are stable or nearly so in a larger supercell, of 128 atoms whose images lie 13.5 Å apart, and corrected them likewise. That changed their energies by −0.11 eV at 0. In that cell they and the perfect crystal were last relaxed with four k-points in place of one, which by itself changed their energies by up to 0.01 eV. The results include those changes, while the structures are the first cell's. Any other charge takes the change of the nearest one that was repeated. Counting from the valence-band top, the first cell alone gave no level in the gap. A still larger cell might move the formation energy by up to as much again, either way.", "The defect is neutral at every Fermi level, with no level in the gap.", "At a charge of 0, it has 4 B at 2.25 Å, where As had 4 B at 2.07 Å.", "These energies put the crystal 23 meV per atom above its competing phases of other formulas, which is within the functional's error, so it is taken as level with them, which narrows the chemical potentials' range or fixes them.", "The chemical potentials rest on energies at 0 K in r²SCAN, by our DFT code, of the elements, the host and any competing phases, each relaxed within its symmetry and searched for lower magnetic states in small cells. Those phases were picked from lists of known and predicted crystals by earlier calculations and learned potentials' estimates, so one may have been missed. Unmeasured cells that seem to be only the host with a little of the guest weren't counted.", "The potentials depend on a compound of which our lists have no measured structure. If it isn't really so stable, the defect would usually cost less."], "on HSE06": ["Our DFT code then relaxed the perfect cell and one of the defect's structures in HSE06, on the same lattice. The perfect cell's atoms hardly moved. The valence-band top is the perfect cell's highest level, moved by HSE06's step from its k-point to the true top, and the gap of 1.8 eV is HSE06's by our DFT code.", "At each structure's end our DFT code searched for a lower electronic state, with the net spin free. The atoms were held in that search, so it can miss a state that is lower only once they have moved. For the states that count it found none more than 0.03 eV lower.", "With r²SCAN, VASP also relaxed the states that are stable or nearly so in a larger supercell, of 128 atoms whose images lie 13.5 Å apart, and corrected them likewise. That changed their energies by −0.11 eV at 0. In that cell they and the perfect crystal were last relaxed with four k-points in place of one, which by itself changed their energies by up to 0.01 eV. HSE06 wasn't run in that cell, and its energies at those charges are given the same changes. Any other charge takes the change of the nearest one that was repeated.", "The defect is neutral at every Fermi level, with no level found in the gap. No positive state was found to be stable in the gap. No negative state was found to be stable in the gap.", "Counting from the valence-band top, the study from r²SCAN's energies, in the same gap, has no level in the gap.", "At a charge of 0, it has 4 B at 2.23 Å, where As had 4 B at 2.07 Å.", "The defect's own relaxation in HSE06 gained 0.00 eV at 0."], "on DD-RSH-CAM": ["Our DFT code then relaxed the perfect cell and one of the defect's structures in DD-RSH-CAM, on the same lattice. The perfect cell's atoms hardly moved. The valence-band top is the perfect cell's highest level, moved by DD-RSH-CAM's step from its k-point to the true top, and the gap of 1.8 eV is DD-RSH-CAM's by our DFT code. DD-RSH-CAM's share of exact exchange falls from 100% at short range to 11% at long range, which is the inverse of the crystal's electronic permittivity, and is half way between at 0.3 Å.", "At each structure's end our DFT code searched for a lower electronic state, with the net spin free. The atoms were held in that search, so it can miss a state that is lower only once they have moved. For the states that count it found none more than 0.03 eV lower.", "With r²SCAN, VASP also relaxed the states that are stable or nearly so in a larger supercell, of 128 atoms whose images lie 13.5 Å apart, and corrected them likewise. That changed their energies by −0.11 eV at 0. In that cell they and the perfect crystal were last relaxed with four k-points in place of one, which by itself changed their energies by up to 0.01 eV. DD-RSH-CAM wasn't run in that cell, and its energies at those charges are given the same changes. Any other charge takes the change of the nearest one that was repeated.", "The defect is neutral at every Fermi level, with no level found in the gap. No positive state was found to be stable in the gap. No negative state was found to be stable in the gap.", "Counting from the valence-band top, the study from r²SCAN's energies, in HSE06's gap of 1.8 eV, has no level in the gap.", "At a charge of 0, it has 4 B at 2.24 Å, where As had 4 B at 2.07 Å.", "The defect's own relaxation in DD-RSH-CAM gained 0.00 eV at 0."]}, "run_times": ["HSE06 single point, with a search for lower states, in our DFT code (54 atoms): 76 s on 8 vCPUs (AMD EPYC).", "HSE06 relaxation, with a search for lower states, in our DFT code, 2 runs (54 atoms): 43 to 339 s each on 8 vCPUs (AMD EPYC, Intel Xeon).", "HSE06 band edges of the host in our DFT code (2 atoms): 4 s on 16 vCPUs (AMD EPYC).", "DD-RSH-CAM single point, with a search for lower states, in our DFT code (54 atoms): 85 s on 8 vCPUs (AMD EPYC).", "DD-RSH-CAM relaxation, with a search for lower states, in our DFT code, 2 runs (54 atoms): 68 to 322 s each on 8 vCPUs (AMD EPYC, Intel Xeon).", "DD-RSH-CAM band edges of the host in our DFT code (2 atoms): 4 s on 16 vCPUs (AMD EPYC).", "HSE06 single point of a reference in our DFT code, 2 runs (2 atoms): 16 to 28 s each on 8 vCPUs (AMD EPYC).", "r²SCAN single point, with a search for lower states, in our DFT code, 2 runs (54 atoms): 49 to 72 s each on 8 vCPUs (Intel Xeon).", "r²SCAN single point of a reference in our DFT code, 2 runs (2 atoms): 3 to 5 s each on 8 vCPUs (AMD EPYC)."]}